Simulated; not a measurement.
{"molecule": "SiH2(OEt)", "what": "The cross section and rate for the ionisation of ethoxodihydridosilicon by electrons, with its polarisability, in the gas", "formula": "C2H7OSi", "ligands": {"OEt": "ethoxo"}, "about": "Each species is calculated as one molecule in vacuum, in its lowest form found. Molecules are chosen to fill series, and some have never been made.", "series": ["The ions of MH2(OEt), in the gas", "The ions of Si(OEt)X2, in the gas", "The ions of SiH2X, in the gas", "The ions of SiHₙ(OEt), in the gas", "The ions of SiH₃₋ₙ(OEt)ₙ, in the gas", "The ions of SiH2(OEt)ₙ, in the gas"], "method": {"structure": "The lowest form found of the neutral, a doublet, from starts that the learned potential OrbMol-v2 proposed. It was relaxed in ωB97X-D3(BJ), in PySCF.", "cross_section": "The binary-encounter-Bethe (BEB) model of Kim and Rudd (Phys. Rev. A 50, 3954), a formula with no fitted constant, on the binding and kinetic energies of Hartree–Fock orbitals from PySCF 2.15.1. Those are in def2-TZVP. The level with the largest share (97%) of the orbital that ωB97X-D3(BJ)'s ion lacks is moved to ωB97M-V's vertical ionisation energy, as is any that lies above that, and the others keep Hartree–Fock's energies, which are often too deep. The rates depend strongly on those levels, so they're rougher than the peak. It's the total over all the ions that a collision gives, but leaves out excitation followed by autoionisation. Orbitals of like energies are listed together. Atoms beyond Ne have that basis uncontracted, and SBKJC core potentials, after Huo and Kim (Chem. Phys. Lett. 319, 576). Ionisation from those cores is left out.", "on_G₀W₀'s_levels": "The same sum, on ωB97X-D3(BJ)'s orbitals in that basis, with their binding energies from PySCF's G₀W₀ (density-fitted, by analytic continuation), and with no level moved. Each estimates a band of the photoelectron spectrum, without spin–orbit coupling, though beyond about 20 eV a real band often breaks up into satellites. Levels that DFT puts deeper than 40 eV only keep DFT's energies, and are marked so. A level's make-up is Löwdin's, in the free atoms' orbitals. Each spin has levels of its own, which only roughly stand for the ion's multiplets.", "dipole_and_polarisability": "ωB97M-V without its VV10 term, in PySCF, with all electrons in x2c-TZVPPall and diffuse functions. The polarisability is the electronic part alone, from the dipole in small static fields."}, "checks_against_measurements": ["On 13 measured peak cross sections of main-group molecules (etchants, CO2 and halides of Si, Ga, Ge and Sn), BEB on Hartree–Fock's levels is off by a mean of 1.54 Å² (20.6%), and it misses the limits that were set beforehand (20% in values, 50% in their differences, and 85% of those with the right sign). Its mean signed error is -9.8%, and its largest is 3.71 Å². Its differences between related molecules are 38% off, and 10 of the 11 that are clearly not zero have the right sign. On those 13, BEB on G₀W₀'s levels is off by 22.7%, and misses the limits too. On 7 more (alcohols, oxides of nitrogen and C2H2), which are too few to judge, the two are off by 12.5% and 20.6%, or 16.1% and 19.5% with a rough value for SiMe4.", "The rates, and the cross sections away from the peak, aren't checked.", "On 240 measured photoelectron bands up to 20 eV, of 50 small closed-shell molecules with no metal (matched in order), G₀W₀ is off by a mean of 0.24 eV (1.6%) and at most 1.0 eV, which passes the limit of 3% that was set beforehand. On 58 measured first bands of closed shells, many with heavy atoms, G₀W₀ is off by a mean of 0.15 eV (1.3%) and at most 0.5 eV, which passes the limit of 3% that was set beforehand. Radicals' aren't checked.", "On 16 measured polarisabilities (of hydrides, halides, three metallocenes and OsO4), ωB97M-V is off by a mean of 0.31 Å³ (3.6%), which passes the limit of 6% that was set beforehand, as do its trends. It had no case like this one, so this counts as unchecked."], "vertical_ionisation_energy_eV": {"ωB97M-V": 7.85, "PBE0-D3(BJ)": 8.02, "r²SCAN-D4": 8.03, "B2GP-PLYP-D3(BJ)": 7.91, "CCSD(T)": 7.92}, "Hartree–Fock_orbitals_[binding_eV,kinetic_eV,electrons]": [[8.9, 20.0, 1, "moved to the ionisation energy"], [12.2, 42.6, 1], [12.5, 34.4, 1], [12.5, 41.0, 1], [13.0, 33.8, 2], [13.3, 31.9, 1], [14.5, 32.1, 3], [14.8, 34.8, 1], [16.1, 43.2, 2], [16.2, 21.4, 1], [16.8, 25.2, 1], [17.9, 31.1, 2], [19.5, 32.8, 1], [20.0, 28.6, 1], [23.0, 38.4, 2], [27.7, 39.0, 2], [36.8, 68.4, 2], [306.2, 436.0, 4], [559.3, 794.4, 2]], "BEB_cross_section_Å²": {"8 eV": 0.0232, "10 eV": 0.341, "12 eV": 0.624, "15 eV": 1.45, "20 eV": 3.64, "30 eV": 7.08, "50 eV": 9.91, "70 eV": 10.5, "100 eV": 10.3, "200 eV": 8.13, "500 eV": 4.77, "1000 eV": 2.89}, "its_peak": {"eV": 74, "Å²": 10.5}, "BEB_rate_coefficient_for_Maxwellian_electrons_m³_per_s": {"kT = 2 eV": {"value": 3.9e-16, "with_the_methods'_highest_and_lowest_ionisation_energies": [3.5e-16, 3.9e-16]}, "kT = 3 eV": {"value": 2.5e-15, "with_the_methods'_highest_and_lowest_ionisation_energies": [2.3e-15, 2.5e-15]}, "kT = 5 eV": {"value": 1.4e-14, "with_the_methods'_highest_and_lowest_ionisation_energies": [1.4e-14, 1.4e-14]}, "kT = 10 eV": {"value": 7.2e-14, "with_the_methods'_highest_and_lowest_ionisation_energies": [7.1e-14, 7.2e-14]}}, "on_G₀W₀'s_levels": {"G₀W₀_levels_[binding_eV,kinetic_eV,electrons,make-up]": [[8.2, 22.2, 1, "59% Si 3p"], [11.2, 47.7, 1, "57% O 2p, 24% H 1s"], [11.6, 45.1, 2, "48% O 2p, 28% H 1s"], [12.0, 42.1, 1, "38% O 2p, 26% H 1s"], [12.6, 26.2, 2, "44% H 1s, 22% Si 3p"], [13.8, 32.5, 4, "44% C 2p, 35% H 1s"], [14.8, 41.3, 2, "44% C 2p, 36% O 2p"], [15.4, 23.4, 1, "38% H 1s, 22% C 2p"], [15.7, 26.4, 1, "33% H 1s, 23% C 2p"], [16.6, 29.6, 2, "54% C 2p, 22% H 1s"], [18.0, 30.8, 1, "30% O 2p, 22% C 2p"], [18.3, 28.1, 1, "26% Si 3s, 25% O 2p"], [20.9, 39.5, 2, "32% C 2s, 30% H 1s"], [24.5, 40.3, 2, "51% C 2s, 25% H 1s"], [31.3, 68.4, 2, "64% O 2s"], [280.2, 435.5, 4, "99% C 1s", "DFT's"], [523.0, 793.8, 2, "100% O 1s", "DFT's"]], "BEB_cross_section_Å²": {"10 eV": 0.236, "12 eV": 0.545, "15 eV": 1.65, "20 eV": 4.23, "30 eV": 8.0, "50 eV": 11.0, "70 eV": 11.6, "100 eV": 11.2, "200 eV": 8.84, "500 eV": 5.16, "1000 eV": 3.12}, "its_peak": {"eV": 72, "Å²": 11.6}, "BEB_rate_coefficient_for_Maxwellian_electrons_m³_per_s": {"kT = 2 eV": 3.5e-16, "kT = 3 eV": 2.5e-15, "kT = 5 eV": 1.6e-14, "kT = 10 eV": 8.1e-14}, "agreement": "Its first level, at 8.23 eV, is 5% above ωB97M-V's vertical ionisation energy. Its peak is 10% above that on Hartree–Fock's levels, and its rate at kT = 3 eV is 3% above theirs."}, "in_ωB97M-V": {"dipole_moment_D": 1.32, "mean_polarisability_Å³": 9.38}, "atoms_in_ωB97X-D3(BJ)_Å": "Si 0.000 0.000 0.000; H -0.287 -1.173 0.867; H 0.004 1.266 0.798; C 3.713 0.358 -1.306; C 2.252 0.759 -1.293; O 1.495 -0.256 -0.640; H 4.087 0.247 -0.287; H 3.839 -0.594 -1.826; H 4.309 1.118 -1.818; H 2.122 1.715 -0.769; H 1.877 0.883 -2.315", "run_times": ["ωB97X-D3(BJ) relaxations of a neutral species, with its vibrations, and its single points in four functionals and with spin–orbit coupling, and its ions at that structure, its Hartree–Fock orbitals and its dipole in small fields, in PySCF (11 atoms): 618 s on 4 vCPUs (AMD EPYC).", "ωB97X-D3(BJ) single points of a neutral and its cation, with the neutral's Hartree–Fock orbitals and G0W0 levels, in PySCF (11 atoms): 51 s on 4 vCPUs (Intel Xeon)."]}